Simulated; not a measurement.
{"formula": "Sr2CoScAsO3", "space_group": "P4/nmm", "property": "magnetic moments under pressure", "method": {"name": "r²SCAN, from cells of slightly less and more volume with the shape and atoms relaxed, at 0 K", "program": "dft", "known_error": "In our tests of r²SCAN on three strongly magnetic metals, the net moment's fall with pressure was within 12% of the measured one in two of them, but three times too small in YFe₂, and in 29 crystals whose d ln m/d ln V was 1 or more, another meta-GGA found no magnetic order in half, and typically differed by a factor of two in the rest."}, "notes": ["The remaining notes are on the crystal's structure and ground state.", "Without a U, r²SCAN can turn an insulating oxide or halide with moments into a metal.", "r²SCAN can give a metal moments that are too large, or that the real one lacks, and can choose the wrong order."], "caution": "The crystal's structure or ground state is in some doubt; see the notes after the results.", "structure": {"origin_choice": 2, "cell": {"a": 4.047, "c": 15.478}, "sites": [["Sr", "2c", 0.25, 0.25, 0.1821], ["Sr", "2c", 0.25, 0.25, 0.4124], ["Co", "2a", 0.75, 0.25, 0], ["Sc", "2c", 0.25, 0.25, 0.6957], ["As", "2c", 0.25, 0.25, 0.9258], ["O", "2c", 0.25, 0.25, 0.5679], ["O", "4f", 0.75, 0.25, 0.2827]], "relaxed_in": "r²SCAN", "starting_structure": "a calculated one from the Open Quantum Materials Database"}, "values": {"log_moment_slope_with_log_volume": 0.69, "hydrostatic_bulk_modulus_GPa": 98.7}, "ground_state": {"method": "r²SCAN", "program": "dft", "energy_above_hull_meV_per_atom": 0, "magnetic_order": "ferromagnetic", "kind_of_order_is_decided_in_this_method": false}, "notes_on_the_results": {"notes": ["With 2% less and more volume (steps of 0.02 in ln V), and the shape and atoms relaxed, in the same magnetic order, the pressure changes by +2.07 and −1.88 GPa, which is a bulk modulus of 98.7 GPa. Each 1% of volume changes a by 0.26% and c by 0.48%.", "The integral of the spin density's size, which is 0.09 μB per atom, changes by −1.18% when squeezed and by +1.60% when stretched, so d ln m/d ln V is 0.69. The net moment changes by −0.004 and +0.009 μB per formula unit.", "The remaining notes are on the crystal's structure and ground state.", "The magnetic order is undecided, since the lowest states are too close to rank with confidence."]}, "run_times": {"this_property": ["r²SCAN relaxation in a fixed cell, 5 runs (16 atoms, 392 k-points, spin-polarised): from 28 s (1 step) to 68 s (5 steps) on 16 vCPUs (AMD EPYC), summing to 3.8 min."]}}